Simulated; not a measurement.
{"material": "amorphous SiO₂/largely crystalline HfO₂ with an oxide layer of 75% Nb and 25% Ac", "family": "dipole layers between amorphous silica and largely crystalline hafnia", "design": {"dopant": "Ac", "codopant": "Nb", "share": 75}, "added_cations_1e14_per_cm2": {"Ac": 1.81, "Nb": 5.44}, "method": "Learned potentials made this structure. NEP89 quenched the two films, and PET-MAD relaxed them, and then, with every mass set to 25 u, melted the middle of the stack at 5000 K, held it at 3200 K for 4.5 ps, cooled it to 1400 K in 9 ps and then to 100 K, and relaxed it. r²SCAN at 500 eV (PAW, Γ point, dipole correction) then relaxed it for up to 12 steps, towards 0.12 eV/Å. Atoms tagged 0 stayed where the potentials put them, and those tagged 2 moved as one body. The undoped stacks' and crystalline oxides' values were calculated beforehand in the DFT code, with the same PAW files. A threshold shift is the vacuum step of a blank, which is the same stack with a layer of HfO₂, less this stack's.", "check_against_measurements": "This method missed its check: for six elements, differences between mean shifts were 0.32 V off, where 0.25 was allowed and predicting no change gives 0.44. That supports a large change's direction, and not its size. The other quantities are unchecked. No measured shift was compared for Ac. No measured shift was compared for Nb.", "limits": "There is no silicon channel, gate metal or fixed charge, and the layer was put at the interface by hand. The potentials have no explicit long-range electrostatics. PET-MAD's energies favour large dipoles more than r²SCAN's do, so it probably exaggerates differences between layers. The slab's free faces can set its gap. The melt's height is fixed by an assumed volume for each oxide, which the added thickness mostly repeats.", "note": "This is one small glass. Its step scatters from glass to glass by 0.6 to 1.2 V, depending on the layer, so only the mean of many is a prediction. A state's shares are as the DFT code divides it among the atoms, and another division would give other shares.", "zero_of_the_shifts": "The blank only adds HfO₂ to HfO₂, which should shift nothing, yet its vacuum step lies 0.26 ± 0.05 V from that of the stack with no layer, for an unknown cause. So the zero of these shifts is unsure by about that much, and those from the blank were mostly more negative than the measured ones. This layer's mean shift is negative from the blank and positive from the stack with no layer, so the calculation doesn't show which way it moves a threshold.", "threshold_shift_of_all_cells_V": {"mean": -0.181, "standard_error": 0.074, "cells": 128, "mean_from_the_stack_with_no_layer": 0.084}, "r2SCAN": {"vacuum_step_hafnia_less_silica_eV": -1.402, "slab_gap_eV": 3.3, "highest_filled_state_shares": {"Si": 0.0, "O": 0.95, "Hf": 0.05, "Nb": 0.0, "Ac": 0.0}, "lowest_empty_state_shares": {"Si": 0.01, "O": 0.32, "Hf": 0.02, "Nb": 0.64, "Ac": 0.01}, "threshold_shift_V": -0.45, "largest_force_left_eV_per_angstrom": 0.087, "dopants": {"Ac": {"effective_coordination_number": 4.17, "oxygen_bond_angstrom": 2.432, "share_of_its_oxygens_on_Si": 0.5, "share_of_its_oxygens_on_Hf": 0.2}, "Nb": {"effective_coordination_number": 4.31, "oxygen_bond_angstrom": 1.903, "share_of_its_oxygens_on_Si": 0.27, "share_of_its_oxygens_on_Hf": 0.54}}, "Si_O_Si_bridges": 43, "oxygens_on_one_Si": 10, "O_O_bonds": 0}, "structure_from_the_learned_potentials": {"cell_angstrom": [10.5, 10.5, 30.0], "elements": "Si Si Si O O O O O Si O O O O O O O O O Si O Si O O O Si O O O O O Si O Si O O Si Si O Si Si Si O O O Si O O O Si O O Si O Si Si O O O O O O O O Si O O O Si Si O Si Si Hf O O Hf Hf O Hf O O O O O O Hf O Hf O Hf Hf O O Hf Hf O O O O Hf O O Hf O O O O Hf Hf Hf O Hf O O O O O Hf O O O O O Hf O Hf Hf O Hf O O O Hf O Hf O O O O O Hf O O O O O O O Nb O O O O O O Ac O Nb O Ac O Nb O Nb O O O O Nb Nb", "tags": "10100011001001011011010010101011010110001111011001101101000110010101100012212221222112122222121212221112112111221111212111212122111122222121112111111111111111111111111111", "positions_angstrom": [[5.838, 7.788, 11.344], [5.356, 6.507, 6.006], [5.492, 1.677, 9.336], [4.18, 5.397, 5.845], [1.628, 4.806, 5.773], [1.114, 8.47, 7.94], [5.888, 0.356, 10.18], [8.169, 6.662, 19.177], [8.049, 5.33, 6.218], [6.78, 2.412, 8.671], [2.441, 2.754, 12.21], [6.089, 2.103, 6.154], [2.906, 4.525, 8.069], [3.547, 0.636, 11.868], [0.042, 10.028, 6.141], [6.292, 1.015, 12.836], [4.668, 2.587, 10.418], [6.75, 5.894, 5.413], [3.297, 5.514, 9.349], [6.819, 6.439, 11.462], [1.043, 8.726, 6.348], [5.538, 8.173, 9.838], [2.514, 9.02, 5.789], [9.442, 9.755, 8.474], [0.779, 1.945, 9.527], [4.476, 9.098, 7.692], [5.543, 4.369, 12.706], [7.927, 3.803, 6.726], [0.811, 9.266, 10.395], [8.487, 1.21, 6.923], [9.856, 4.213, 10.807], [2.36, 1.776, 9.698], [0.017, 8.71, 9.098], [0.067, 5.266, 11.854], [3.513, 2.834, 6.132], [3.284, 1.982, 10.999], [9.327, 1.473, 11.74], [0.571, 7.324, 5.687], [4.574, 1.642, 6.505], [4.758, 7.742, 8.526], [6.681, 0.15, 11.579], [0.106, 1.202, 10.808], [8.199, 0.507, 11.162], [2.153, 5.576, 13.508], [0.358, 5.767, 6.126], [0.39, 3.493, 9.79], [9.786, 0.116, 15.816], [5.62, 6.753, 7.589], [9.351, 6.058, 8.652], [4.762, 5.244, 10.105], [8.884, 5.015, 9.797], [4.083, 9.208, 6.111], [4.619, 6.966, 12.073], [1.582, 5.93, 12.006], [9.804, 0.37, 7.345], [9.693, 7.386, 9.496], [4.896, 7.964, 5.387], [0.142, 5.61, 7.747], [4.504, 1.344, 8.11], [9.02, 3.088, 11.652], [2.302, 5.417, 10.632], [0.369, 1.413, 8.05], [4.37, 0.25, 5.688], [5.365, 5.495, 11.63], [9.456, 5.36, 5.391], [1.591, 7.526, 12.048], [3.315, 7.041, 8.692], [0.808, 8.943, 12.006], [9.902, 1.414, 14.819], [8.207, 6.273, 7.538], [3.06, 4.377, 6.446], [7.349, 2.369, 7.135], [6.24, 7.449, 19.06], [9.84, 5.199, 24.557], [6.344, 8.006, 24.612], [7.939, 10.247, 20.552], [1.094, 9.157, 24.181], [9.842, 10.449, 24.558], [8.091, 3.906, 24.186], [4.933, 0.762, 18.794], [1.092, 7.687, 22.791], [1.091, 5.163, 22.599], [2.841, 5.199, 24.553], [10.409, 2.768, 17.322], [8.843, 2.608, 15.179], [2.842, 1.323, 23.083], [8.181, 0.826, 18.791], [8.094, 9.156, 24.186], [6.339, 2.756, 24.613], [6.341, 1.32, 23.088], [1.092, 3.907, 24.181], [8.09, 2.436, 22.799], [10.02, 3.905, 20.28], [2.843, 6.573, 23.083], [8.18, 5.062, 20.414], [4.601, 10.412, 22.6], [4.525, 8.489, 18.945], [2.843, 8.009, 24.608], [4.598, 5.163, 22.601], [4.593, 3.907, 24.183], [6.36, 1.02, 20.967], [7.743, 3.264, 19.5], [1.244, 10.369, 20.45], [8.093, 7.686, 22.797], [6.937, 0.886, 16.539], [2.397, 7.508, 16.899], [8.091, 5.16, 22.603], [2.743, 7.589, 19.118], [0.949, 8.964, 16.562], [9.611, 2.266, 19.218], [4.595, 7.687, 22.795], [9.84, 1.321, 23.086], [3.841, 5.782, 18.808], [3.744, 5.362, 15.876], [2.763, 9.016, 20.612], [5.874, 3.303, 16.734], [8.092, 10.411, 22.603], [6.343, 2.019, 18.376], [6.342, 5.197, 24.56], [2.972, 2.988, 17.256], [6.235, 5.931, 20.706], [8.675, 4.78, 17.475], [1.091, 10.412, 22.599], [1.129, 5.061, 20.562], [9.845, 8.008, 24.609], [4.582, 10.194, 20.414], [4.596, 9.157, 24.184], [1.09, 2.436, 22.792], [9.927, 7.642, 19.155], [8.78, 5.357, 14.71], [2.843, 6.367, 20.963], [9.838, 6.328, 20.996], [6.344, 6.57, 23.087], [4.593, 2.438, 22.793], [9.842, 6.572, 23.084], [6.343, 10.447, 24.562], [2.844, 10.45, 24.551], [1.533, 10.021, 13.04], [2.84, 2.759, 24.607], [2.59, 3.762, 20.535], [4.269, 4.742, 20.528], [2.894, 0.95, 20.975], [9.843, 2.758, 24.61], [9.828, 1.139, 20.928], [9.604, 8.481, 17.282], [0.849, 5.03, 16.076], [9.804, 8.734, 12.492], [9.719, 9.138, 20.412], [2.028, 6.205, 15.351], [5.141, 3.632, 19.102], [3.808, 1.47, 14.522], [1.188, 8.962, 18.691], [7.138, 8.897, 18.008], [0.844, 7.677, 14.962], [6.018, 6.088, 17.481], [8.411, 7.36, 13.513], [7.534, 8.886, 15.143], [2.453, 1.196, 13.405], [6.445, 8.909, 20.592], [6.047, 2.646, 14.34], [9.609, 1.074, 13.273], [1.641, 1.845, 17.104], [0.991, 6.346, 19.002], [7.96, 9.816, 16.617], [0.986, 1.916, 14.904], [2.088, 0.107, 16.529], [6.579, 9.039, 12.034], [1.027, 1.239, 18.893], [9.507, 4.304, 16.041], [4.785, 4.761, 17.364]]}, "structure_after_r2SCAN": {"cell_angstrom": [10.5, 10.5, 30.0], "elements": "Si Si Si O O O O O Si O O O O O O O O O Si O Si O O O Si O O O O O Si O Si O O Si Si O Si Si Si O O O Si O O O Si O O Si O Si Si O O O O O O O O Si O O O Si Si O Si Si Hf O O Hf Hf O Hf O O O O O O Hf O Hf O Hf Hf O O Hf Hf O O O O Hf O O Hf O O O O Hf Hf Hf O Hf O O O O O Hf O O O O O Hf O Hf Hf O Hf O O O Hf O Hf O O O O O Hf O O O O O O O Nb O O O O O O Ac O Nb O Ac O Nb O Nb O O O O Nb Nb", "tags": "10100011001001011011010010101011010110001111011001101101000110010101100012212221222112122222121212221112112111221111212111212122111122222121112111111111111111111111111111", "positions_angstrom": [[5.843, 7.706, 11.336], [5.356, 6.507, 6.006], [5.521, 1.61, 9.326], [4.18, 5.397, 5.845], [1.628, 4.806, 5.773], [1.114, 8.47, 7.94], [5.939, 0.229, 10.048], [7.847, 6.362, 18.827], [8.049, 5.33, 6.218], [6.78, 2.412, 8.671], [2.503, 2.625, 12.225], [6.089, 2.103, 6.154], [2.906, 4.525, 8.069], [3.342, 0.436, 11.666], [0.042, 10.028, 6.141], [6.458, 0.932, 12.629], [4.729, 2.442, 10.486], [6.75, 5.894, 5.413], [3.251, 5.51, 9.326], [6.75, 6.312, 11.487], [1.043, 8.726, 6.348], [5.573, 8.098, 9.827], [2.514, 9.02, 5.789], [9.442, 9.755, 8.474], [0.802, 1.984, 9.49], [4.476, 9.098, 7.692], [5.349, 4.324, 12.706], [7.927, 3.803, 6.726], [0.77, 9.254, 10.411], [8.487, 1.21, 6.923], [9.712, 4.13, 10.719], [2.388, 1.94, 9.619], [0.017, 8.71, 9.098], [-0.088, 5.141, 11.811], [3.513, 2.834, 6.132], [3.277, 1.899, 10.962], [9.307, 1.364, 11.581], [0.571, 7.324, 5.687], [4.574, 1.642, 6.505], [4.758, 7.742, 8.526], [6.793, 0.002, 11.411], [0.205, 1.222, 10.797], [8.298, 0.331, 10.904], [2.068, 5.348, 13.295], [0.358, 5.767, 6.126], [0.276, 3.49, 9.696], [9.527, -0.161, 15.587], [5.62, 6.753, 7.589], [9.351, 6.058, 8.652], [4.66, 5.178, 10.118], [8.785, 5.006, 9.743], [4.083, 9.208, 6.111], [4.562, 6.959, 12.035], [1.434, 5.801, 11.869], [9.804, 0.37, 7.345], [9.711, 7.372, 9.494], [4.896, 7.964, 5.387], [0.142, 5.61, 7.747], [4.504, 1.344, 8.11], [8.889, 2.957, 11.497], [2.147, 5.348, 10.497], [0.369, 1.413, 8.05], [4.37, 0.25, 5.688], [5.25, 5.453, 11.637], [9.456, 5.36, 5.391], [1.447, 7.383, 11.949], [3.315, 7.041, 8.692], [0.676, 8.801, 11.983], [9.737, 1.187, 14.665], [8.207, 6.273, 7.538], [3.06, 4.377, 6.446], [7.349, 2.369, 7.135], [5.965, 7.124, 18.817], [9.516, 4.795, 24.14], [6.019, 7.602, 24.195], [7.614, 9.794, 20.08], [0.769, 8.753, 23.764], [9.518, 10.045, 24.141], [7.766, 3.503, 23.769], [4.536, 0.393, 18.41], [0.768, 7.284, 22.374], [0.766, 4.759, 22.182], [2.516, 4.796, 24.135], [10.249, 2.415, 17.066], [8.65, 2.349, 15.039], [2.518, 0.92, 22.665], [7.962, 0.51, 18.389], [7.77, 8.752, 23.768], [6.014, 2.353, 24.196], [6.017, 0.916, 22.671], [0.767, 3.504, 23.763], [7.765, 2.032, 22.382], [9.713, 3.484, 20.068], [2.518, 6.17, 22.665], [7.899, 4.67, 19.965], [4.276, 10.009, 22.183], [4.237, 8.123, 18.543], [2.518, 7.606, 24.191], [4.273, 4.76, 22.184], [4.268, 3.503, 23.766], [6.07, 0.642, 20.461], [7.426, 2.83, 19.275], [0.91, 9.956, 20.063], [7.768, 7.282, 22.379], [6.588, 0.517, 16.283], [2.193, 7.215, 16.53], [7.767, 4.756, 22.185], [2.46, 7.213, 18.743], [0.695, 8.64, 16.206], [9.345, 1.917, 18.904], [4.27, 7.284, 22.377], [9.515, 0.917, 22.668], [3.524, 5.388, 18.449], [3.501, 4.969, 15.589], [2.448, 8.601, 20.237], [5.757, 3.004, 16.558], [7.767, 10.007, 22.186], [6.023, 1.623, 18.169], [6.017, 4.794, 24.142], [2.812, 2.672, 16.98], [5.928, 5.582, 20.33], [8.657, 4.359, 17.651], [0.766, 10.009, 22.181], [0.802, 4.684, 20.148], [9.521, 7.605, 24.192], [4.235, 9.794, 20.018], [4.271, 8.753, 23.766], [0.765, 2.032, 22.374], [9.624, 7.263, 18.749], [8.319, 5.023, 14.845], [2.504, 5.979, 20.565], [9.555, 5.957, 20.564], [6.019, 6.167, 22.669], [4.268, 2.034, 22.376], [9.517, 6.168, 22.667], [6.018, 10.043, 24.144], [2.519, 10.046, 24.134], [1.45, 9.775, 13.072], [2.516, 2.356, 24.189], [2.253, 3.372, 20.119], [3.92, 4.348, 20.165], [2.573, 0.542, 20.58], [9.518, 2.355, 24.193], [9.514, 0.715, 20.538], [9.355, 8.078, 16.867], [0.579, 4.68, 15.783], [9.665, 8.617, 12.431], [9.433, 8.746, 20.023], [1.819, 5.861, 15.121], [4.862, 3.252, 18.823], [3.731, 1.126, 14.386], [0.896, 8.585, 18.305], [7.079, 8.711, 18.073], [0.499, 7.258, 14.686], [5.731, 5.775, 17.194], [8.431, 7.089, 13.547], [7.211, 8.537, 15.088], [2.363, 0.97, 13.295], [6.041, 8.512, 20.38], [5.941, 2.488, 14.162], [9.535, 0.925, 13.1], [1.492, 1.499, 16.858], [0.7, 5.974, 18.572], [7.713, 9.567, 16.452], [0.825, 1.666, 14.774], [1.874, -0.237, 16.239], [6.647, 8.938, 11.965], [0.756, 0.854, 18.58], [9.267, 4.001, 16.021], [4.548, 4.399, 17.074]]}, "run_times": ["melt and quench of 2 cells with the learned potential PET-MAD, 64 runs (170 atoms): 3,037 to 6,193 s each on 4 vCPUs (AMD EPYC, Intel Xeon).", "r²SCAN relaxation, 128 runs (170 atoms): 350 to 2,711 s each on 16 vCPUs (AMD EPYC, Intel Xeon).", "HSE06 single point, 4 runs (170 atoms): 1,071 to 3,193 s each on 16 vCPUs (AMD EPYC, Intel Xeon)."]}